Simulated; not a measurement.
{"formula": "Li4CoTiO6", "space_group": "C2", "property": "Bader charges", "method": {"name": "r²SCAN+U (U = 2.3 eV on Co and 1.4 eV on Ti), with Bader's analysis of the density", "program": "our DFT code", "known_error": "In our tests on over 100 crystals, our DFT code's and VASP's mean charges of an element differed by 0.01 e in the median, and by about 0.3 e at most, in perchlorates, where our DFT code's match a calculation with all the electrons."}, "notes": ["A Bader charge is not an oxidation state: in a salt it's usually smaller, and in an alloy it also counts how the atoms share the space.", "Our own script averages the atoms' charges, and gives any maximum of the density on a bond between two like atoms of a non-metal or metalloid to those atoms.", "The remaining notes are on the crystal's structure and ground state.", "In our tests on oxides, the gap in r²SCAN with a U missed measured ones by 0.5 eV on average, and was about as often too wide as too narrow.", "r²SCAN+U can choose the wrong magnetic order, or give one to a crystal that really has none."], "structure": {"cell": {"a": 4.95, "b": 8.605, "c": 5.028, "beta": 109.2}, "sites": [["Li", "2a", 0, 0, 0], ["Li", "2a", 0, 0.3226, 0], ["Li", "2a", 0, 0.6828, 0], ["Li", "2b", 0, 0.1649, 0.5], ["Co", "2b", 0, 0.8324, 0.5], ["Ti", "2b", 0, 0.5001, 0.5], ["O", "4c", 0.2184, 0.6697, 0.7309], ["O", "4c", 0.2392, 0.8412, 0.276], ["O", "4c", 0.2544, 0.4836, 0.2744]], "relaxed_in": "r²SCAN+U (U = 2.3 eV on Co and 1.4 eV on Ti)", "starting_structure": "a calculated one from the Open Quantum Materials Database"}, "values": {"mean_charges_e": {"Li": 0.9, "Co": 1.66, "Ti": 2.36, "O": -1.27}, "mean_basin_volumes_Å3": {"Li": 2.8, "Co": 6.6, "Ti": 6.6, "O": 12.8}}, "ground_state": {"method": "r²SCAN+U", "program": "our DFT code", "energy_above_hull_meV_per_atom": 17, "magnetic_order": "antiferromagnetic"}, "run_times": {"this_property": ["Our DFT code, r²SCAN+U single point with Bader charges (24 atoms, 224 k-points, spin-polarised): 91 s on 16 vCPUs (Intel Xeon)."]}}